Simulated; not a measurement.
{"formula": "Zr3Pd4Bi4", "space_group": "I-42m", "property": "lattice thermal conductivity", "of": {"temperature_K": 600}, "method": {"name": "the phonons' Boltzmann equation with three-phonon, four-phonon and isotope scattering, and wave-like tunnelling between branches, on forces from r²SCAN", "program": "The DFT code, phono3py 4.13 and FourPhonon 1.3, with our own scripts for the force constants", "known_error": "In our test of r²SCAN near 300 K on 44 crystals that are bonded in three dimensions, it lay typically 13% above single crystals' measured values and 50% above polycrystals', and one in ten was off by a factor of 2."}, "notes": ["The crystal is taken as perfectly ordered, and any mixing of its elements on one kind of site, as in a solid solution, would usually lower the conductivity, and greatly if their masses differ widely.", "The conductivity is a mean over directions, for the perfect lattice as it is at 0 K, whether or not that survives to this temperature.", "The force constants were fitted to the forces in 126 randomly displaced supercells, with Born charges found by perturbation theory with r²SCAN.", "The strongest bonds set the cubic forces' share, which says little of a loosely held atom.", "The carriers' medians are weighted by the heat that each mode carries, and that of the free path needn't be the product of the other two. These medians follow whichever modes still carry the heat, so more scattering can raise them.", "Branches are counted from the lowest at each wavevector.", "The phonons' mesh has 810 wavevectors, and a listed mode's share of the heat is that of all its equivalent wavevectors together. The modes nearest Γ also stand for the longer waves that the mesh misses, so their shares, and those of the lowest frequencies, depend on the mesh.", "Tunnelling between branches is in the conductivity, and is left out of the shares of the heat and of the medians.", "An element's sites are numbered in the order in which the structure lists them.", "Wavevectors q are in the reciprocal axes of the conventional cell.", "The vibrations are calculated without spin–orbit coupling, which can shift them with such heavy atoms.", "The remaining notes are on the crystal's structure and ground state.", "Without spin–orbit coupling, the gap in r²SCAN of a compound of Pb, Bi or Po can be far wider than the real one, as it is in PbTe and Bi₂Te₃."], "values": {"conductivity_W_per_m_K": 3.0, "conductivity_by_axis_W_per_m_K": {"a": 3.1, "b": 3.1, "c": 3.0}, "isotopically_pure_conductivity_W_per_m_K": 3.0, "conductivity_in_100_nm_grains_W_per_m_K": 1.7, "conductivity_by_axis_within_one_100_nm_grain_W_per_m_K": {"a": 1.8, "b": 1.8, "c": 1.6}, "frequency_below_which_heat_is_carried_in_100_nm_grains_cm-1": {"50%": 40, "90%": 79}, "percent_of_heat_by_the_lowest_three_branches_in_100_nm_grains": 79, "lattice_thermal_diffusivity_mm2_per_s": 1.8, "isochoric_heat_capacity_MJ_per_m3_K": 1.69, "heat_carriers": {"median_free_path_nm": 68, "median_speed_km_per_s": 1.9, "median_lifetime_ps": 28, "percent_of_heat_capacity_that_carries_half_the_heat": 0.54}, "frequency_below_which_heat_is_carried_cm-1": {"50%": 32, "90%": 69}, "percent_of_heat_by_frequency_cm-1": {"0 to 20": 23, "20 to 30": 22, "30 to 40": 21, "40 to 50": 18, "50 to 60": 4, "60 to 70": 3, "70 to 80": 4, "80 to 90": 1, "over 90": 4}, "percent_of_heat_by_branch": {"1": 30, "2": 30, "3": 28, "4": 1, "5": 1, "6": 2, "7 to 33": 7}, "modes_that_carry_the_most_heat": [{"branch": 3, "at": "q = (1/9, 0, 0)", "equivalent_wavevectors": 4, "frequency_cm-1": 22, "speed_km_per_s": 3.8, "lifetime_ps": 85, "percent_of_heat": 6.0}, {"branch": 3, "at": "q = (1/9, 0, 1/5)", "equivalent_wavevectors": 8, "frequency_cm-1": 30, "speed_km_per_s": 3.8, "lifetime_ps": 35, "percent_of_heat": 4.0}, {"branch": 1, "at": "q = (1/9, 0, 0)", "equivalent_wavevectors": 4, "frequency_cm-1": 12, "speed_km_per_s": 2.1, "lifetime_ps": 150, "percent_of_heat": 3.3}, {"branch": 1, "at": "q = (1/9, 0, 1/5)", "equivalent_wavevectors": 8, "frequency_cm-1": 14, "speed_km_per_s": 1.8, "lifetime_ps": 120, "percent_of_heat": 3.3}, {"branch": 3, "at": "q = (0, 0, 1/5)", "equivalent_wavevectors": 2, "frequency_cm-1": 20, "speed_km_per_s": 3.8, "lifetime_ps": 100, "percent_of_heat": 3.3}, {"branch": 2, "at": "q = (1/9, 0, 1/5)", "equivalent_wavevectors": 8, "frequency_cm-1": 17, "speed_km_per_s": 2.1, "lifetime_ps": 87, "percent_of_heat": 3.2}, {"branch": 3, "at": "q = (1/9, 1/9, 1/5)", "equivalent_wavevectors": 8, "frequency_cm-1": 38, "speed_km_per_s": 3.7, "lifetime_ps": 30, "percent_of_heat": 3.1}, {"branch": 2, "at": "q = (1/9, 0, 0)", "equivalent_wavevectors": 4, "frequency_cm-1": 13, "speed_km_per_s": 2.2, "lifetime_ps": 120, "percent_of_heat": 2.9}], "heat_capacity_weighted_anharmonic_linewidth_percent_of_frequency": 1.6, "cubic_forces_at_classical_thermal_displacements_percent_of_harmonic": 22, "four_phonon_percent_of_heat_carrying_phonons_scattering": 8, "tunnelling_percent_of_conductivity": 4}, "structure": {"cell": {"a": 6.483, "c": 12.716}, "sites": [["Zr", "2a", 0, 0, 0], ["Zr", "4d", 0, 0.5, 0.25], ["Pd", "8i", 0.234, 0.234, 0.1298], ["Bi", "4c", 0, 0.5, 0], ["Bi", "4e", 0, 0, 0.2675]], "relaxed_in": "r²SCAN", "starting_structure": "a calculated one from the Open Quantum Materials Database"}, "ground_state": {"method": "r²SCAN", "program": "dft", "energy_above_hull_meV_per_atom": 0, "magnetic_order": "none"}, "notes_on_the_results": {"notes": ["The conductivity would be 8% higher without four-phonon scattering, and unchanged in the relaxation-time approximation.", "Our own correction for the longest sound waves, which phono3py's mesh samples poorly, gives 15% of the conductivity.", "The grains' walls are taken to scatter every phonon. The conductivity in grains includes 0.11 W/(m K) of tunnelling, which was calculated again with the walls' scattering added to the modes' widths. The values by axis within one grain include tunnelling.", "Tunnelling isn't calculated again for the mean values without four-phonon scattering and with one isotope of each element, but is held at 0.11 W/(m K).", "By the fitted force constants, the lowest optical mode at Γ is 69 cm⁻¹, moving the atoms mostly perpendicular to c, with 83% of its kinetic energy on Bi (64% on Bi1 and 19% on Bi2) and 16% on Pd; and the lowest mode of the waves that double the cell, at q = (1/2, 0, 1/2), is 43 cm⁻¹, with 64% of its kinetic energy on Bi (37% on Bi1 and 28% on Bi2), 24% on Pd and 11% on Zr. A mode can be low because its atoms are heavy, so these shares needn't show which atom is held most loosely.", "A separate calculation of its harmonic spectrum, by frozen waves, found no imaginary mode at its own wavevectors."]}, "run_times": {"this_property": ["Drawing of randomly displaced supercells: 2 s on 4 vCPUs (AMD EPYC).", "r²SCAN single point, 118 runs: from 8 s (33 atoms, 12 k-points) to 50 s (55 atoms, 16 k-points) on 16 vCPUs (AMD EPYC), summing to 43 min.", "r²SCAN single point, 12 runs (33 atoms, 9 k-points): 23 to 38 s each on 4 vCPUs (AMD EPYC), summing to 6.6 min.", "r²SCAN DFPT permittivity and Born charges with their ground state (11 atoms, 5×5×5 k-mesh, further k-points of its own for the field's response): 58 s on 16 vCPUs (AMD EPYC).", "phono3py and FourPhonon, phonon Boltzmann transport with three-phonon scattering and randomly sampled four-phonon processes, after a fit of force constants to given forces (11 atoms, 810 three-phonon q-points): 2.9 min on 16 vCPUs (AMD EPYC).", "Together these used 13 vCPU-hours."]}}